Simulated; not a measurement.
{"formula": "Ba3Gd2P4S16", "space_group": "Pbcn", "property": "the gap and the moments in a hybrid functional", "method": {"name": "a hybrid functional, starting from the crystal as relaxed in r²SCAN", "program": "dft", "settings": {"hybrid": "PBE0"}, "run_in": "PBE0", "as_run": ["The DFT code calculated the crystal as relaxed in r²SCAN, with no atom moved and in its magnetic order, in PBE0, which has 25% exact exchange at every range, with the rest of exchange and correlation from PBE."], "in_general": "Bands and any moments are made self-consistent in the hybrid from the ground state's magnetic order, with atoms held and without spin–orbit coupling. The less a crystal screens, the more exact exchange it needs. In our tests against 125 nonmagnetic solids' measured gaps, HSE06 was mostly nearer where PBE0 gave under 5 eV, which averaged 0.5 too wide. PBE0 was nearer above. Beyond 6.5 eV both fell short. The DFT code gives the levels and the moments, and our own scripts find the band edges among them."}, "notes": ["The DFT code calculated the crystal as relaxed in r²SCAN, with no atom moved and in its magnetic order, in PBE0, which has 25% exact exchange at every range, with the rest of exchange and correlation from PBE."], "values": {"band_gap_by_PBE0_in_eV": 4.12}, "structure": {"cell": {"a": 19.313, "b": 10.374, "c": 12.767}, "sites": [["Ba", "4c", 0, 0.1173, 0.25], ["Ba", "8d", 0.2275, 0.2109, 0.608], ["Gd", "8d", 0.0737, 0.3718, 0.8876], ["P", "8d", 0.1033, 0.4959, 0.1399], ["P", "8d", 0.131, 0.0616, 0.9518], ["S", "8d", 0.0176, 0.3881, 0.1004], ["S", "8d", 0.0323, 0.118, 0.9146], ["S", "8d", 0.0694, 0.32, 0.6686], ["S", "8d", 0.1464, 0.0687, 0.1117], ["S", "8d", 0.1497, 0.1158, 0.3948], ["S", "8d", 0.1526, 0.434, 0.2684], ["S", "8d", 0.1682, 0.4938, 0.5152], ["S", "8d", 0.1922, 0.2058, 0.8872]], "relaxed_in": "r²SCAN", "starting_structure": "a measured one from the Crystallography Open Database"}, "notes_on_the_results": {"notes": ["Band gap (PBE0): 4.12 eV, indirect, from Γ to a point near k = (0.08, 0.25, 0.17). At their nearest, the two edges' k-points lie 0.17 Å⁻¹ apart. The least direct gap is 4.16 eV, at Γ. r²SCAN's own gap is 2.59 eV, and direct. Here k is in the reciprocal axes of the conventional cell.", "Moments in PBE0: Gd 7.00 (6.98 before) μB, with a net moment of 0.00 μB per formula unit."]}, "run_times": {"this_calculation": ["PBE0 single point with band energies (100 atoms, 2 k-points, bands at 1 k-point, spin-polarised): 4.4 min on 32 vCPUs (AMD EPYC)."]}}